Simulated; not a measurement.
{"material": "amorphous Sn₅₁In₂₃Hf₁₇Zn₉ oxide", "nominal_atomic_percent": {"Hf": 6.08, "In": 8.23, "O": 64.22, "Sn": 18.25, "Zn": 3.22}, "how_its_cells_were_made": "The learned potential PET-MAD-S 1.6 cooled 6 melts of about 98 atoms (starting temperature 3600 to 4000 K) at 78 to 250 K/ps, with its pressure corrected to DFT's, to 45% of their starting temperature, and then to 300 K in a few ps. VASP, in r²SCAN+rVV10 without spin, then relaxed each glass's atoms and volume at 0 K. Springs kept the hot anions from pairing. So fast a quench leaves more disorder than a real glass has, and the composition may really crystallise or unmix.", "cell": "Number 2 of 6. One cell's values scatter about the glass's.", "atoms_in_the_cell": {"Hf": 6, "In": 8, "O": 63, "Sn": 18, "Zn": 3}, "structure": {"method": "A learned potential's quench, last relaxed in r²SCAN+rVV10 by our DFT code.", "cubic_cell_side_angstrom": 10.748, "positions_angstrom": {"Hf": [[7.95, 0.93, 5.71], [5.59, 9.01, 7.5], [10.07, 6.26, 9.46], [3.68, 1.08, 9.41], [10.56, 9.58, 4.23], [4.36, 4.04, 9.49]], "In": [[0.33, 2.16, 4.08], [4.31, 6.66, 2.22], [2.54, 6.65, 10.14], [5.98, 3.94, 2.28], [6.35, 6.61, 10.17], [0.86, 0.53, 1.1], [6.47, 10.11, 3.07], [0.64, 6.5, 6.48]], "O": [[10.13, 1.98, 0.5], [7.77, 8.51, 3.23], [5.29, 2.24, 9.36], [5.36, 7.17, 8.39], [4.48, 7.43, 0.28], [0.31, 1.97, 7.88], [9.34, 2.34, 5.59], [9.66, 3.14, 2.97], [4.99, 8.33, 3.75], [2.02, 8.56, 0.06], [0.72, 5.87, 0.31], [8.93, 9.74, 5.36], [1.42, 4.58, 2.88], [9.57, 7.31, 7.47], [10.63, 10.56, 10.14], [7.77, 0.91, 3.68], [10.52, 4.81, 5.34], [3.13, 10.53, 5.77], [1.1, 8.26, 5.13], [0.08, 5.02, 8.01], [2.89, 0.31, 0.47], [3.15, 5.46, 8.59], [2.32, 10.46, 8.58], [1.94, 1.94, 2.4], [4.98, 0.69, 3.86], [2.8, 2.8, 10.18], [3.4, 1.69, 7.45], [3.96, 8.12, 6.4], [7.02, 8.01, 6.37], [7.17, 3.92, 4.05], [10.63, 8.42, 2.47], [1.8, 2.72, 5.34], [9.85, 8.03, 10.44], [5.34, 10.36, 1.3], [9.5, 6.06, 2.33], [0.61, 0.36, 5.19], [6.29, 6.1, 2.55], [7.98, 4.53, 6.71], [2.47, 7.2, 3.01], [8.21, 10.32, 1.34], [0.12, 9.71, 7.49], [8.83, 3.13, 8.86], [2.58, 9.99, 3.02], [6.01, 10.46, 6.16], [8.4, 6.42, 4.87], [1.14, 7.27, 8.55], [2.57, 5.77, 5.82], [5.2, 4.45, 7.6], [7.34, 2.79, 1.25], [5.94, 4.61, 10.6], [3.46, 5.1, 0.49], [6.43, 2.09, 6.33], [8.68, 0.45, 7.56], [7.71, 1.02, 9.99], [10.37, 0.4, 2.81], [7.09, 8.2, 0.49], [4.45, 3.18, 5.16], [5.02, 10.09, 9.34], [4.45, 2.51, 1.64], [3.98, 4.64, 3.01], [5.46, 5.87, 5.41], [8.15, 6.0, 9.32], [7.36, 9.13, 8.67]], "Sn": [[8.73, 1.58, 1.95], [1.57, 0.66, 6.91], [3.75, 0.73, 2.31], [2.79, 4.24, 4.58], [6.23, 4.01, 5.88], [0.91, 9.14, 9.24], [3.08, 8.79, 4.59], [9.02, 4.8, 3.93], [4.6, 1.23, 5.82], [9.6, 1.34, 9.28], [9.79, 3.6, 7.1], [6.67, 7.17, 4.34], [8.9, 9.19, 7.32], [8.85, 8.27, 1.48], [4.2, 6.17, 7.03], [2.7, 3.59, 1.47], [0.74, 6.47, 2.23], [6.83, 10.1, 10.47]], "Zn": [[7.88, 6.36, 7.15], [3.86, 9.25, 0.26], [7.14, 2.97, 10.0]]}}, "density": {"method": "The volume that VASP's r²SCAN+rVV10 gave after the learned potential's quench.", "known_error": "It was 4% from the measured density (root mean square) in 45 oxide glasses and dense films.", "g_per_cm3": 7.13}, "thermal_conductivity": {"method": "Calculated by the harmonic theory of Allen and Feldman, in r²SCAN+rVV10 without spin, by our plane-wave PAW DFT code. That relaxed the cell's atoms again at its volume, to 0.003 eV/Å, and found its force constants by perturbation theory, at 500 eV and Γ. They were interpolated to 4×4×4 wavevectors, with the long-ranged forces of the Born charges. A mode's diffusivity sums its couplings to the others by the heat flux, and we gave that sum's delta function a Gaussian's standard deviation of 1.1 meV, which is four spacings of the lower half of the modes. The modes have Bose–Einstein statistics, and the structure is frozen at every temperature. Anharmonicity, the long free paths of sound waves, any electrons' heat and a film's interfaces are left out.", "known_error": "It usually reads low, and it failed its check on films. For about 55 bulk oxide glasses at room temperature, it gave a median 0.8 of the measured value, and 0.65 to 1.1 for eight in ten. About a quarter of those were measured as diffusivities, which we multiplied by our own heat capacities. For 19 oxide and nitride films the median was 0.8 too, but that range was 0.5 to 1.6, and it predicted the changes between one laboratory's films no better than assuming none. In–Zn and In–Ga–Zn oxides read 0.45 to 0.75, and no oxide of Hf or Zr could be checked. Other temperatures are nearly unchecked, and the cold values can be much lower still, as Si₃N₄'s was at 100 K.", "at_300_k_w_per_m_k": 0.795, "along_x_y_and_z_at_300_k_w_per_m_k": [0.792, 0.81, 0.783], "by_temperature_w_per_m_k": {"100 K": 0.418, "150 K": 0.564, "200 K": 0.669, "250 K": 0.743, "300 K": 0.795, "400 K": 0.859, "500 K": 0.894, "600 K": 0.915}}, "dielectric_response": {"method": "Perturbation theory in r²SCAN+rVV10 by our DFT code, on a shifted 2×2×2 mesh, with the ions' part from the harmonic modes at Γ. One soft mode can dominate that part in a cell.", "known_error": "These weren't themselves checked against measurements. In 356 oxide cells both constants were a median 2% above those of a method in VASP, whose static constant erred by about 25% against measured oxides. That one was 1.6 to 1.8 times too high for five of nine films with much La or Zr, and only 0.4 to 0.6 of the four highest measured constants, those of Nb₂O₅, SrTa₂O₆, LaLuO₃ and a bismuth borate.", "electronic_dielectric_constant": 4.33, "static_dielectric_constant": 17.3, "mean_born_charges_e": {"Hf": 4.84, "In": 3.37, "O": -2.18, "Sn": 4.14, "Zn": 2.26}}, "notes_on_the_results": {"remarks": ["2 of the 6 melts showed Bragg peaks at first, and ended amorphous only when cooled again, faster."]}, "run_times": ["r²SCAN+rVV10 relaxation, perturbation theory with a field and Allen–Feldman sums in our DFT code (98 atoms): 665 s on 16 vCPUs (AMD EPYC)."]}